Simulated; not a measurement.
{"formula": "KAgB2Br8", "space_group": "R-3", "property": "effective masses", "method": {"name": "r²SCAN+rVV10 without spin–orbit coupling or phonons, as the bare bands' conductivity masses, averaged over each edge's carriers at 300 K", "program": "The DFT code and BoltzTraP2 26.3.1", "known_error": "In our tests against HSE06 with spin–orbit coupling, r²SCAN's mean masses were 8% off for the electrons of 12 semiconductors and 13% off for the holes of nine, which were mostly too light."}, "notes": ["A carrier's mass is the harmonic mean over directions.", "The distance to the next band is the least at one k-point, among the states within 0.1 eV of the edge.", "Coordinates of k are in the reciprocal axes of the conventional cell.", "The remaining notes are on the crystal's structure and ground state.", "r²SCAN+rVV10 puts Cu's and Ag's filled d levels too high, so such a compound's gap is typically 1 to 2 eV too narrow, and can close."], "values": {"electron_mass_mₑ": 0.51, "electron_masses_by_direction_mₑ": {"in the ab plane": 0.43, "along c": 0.8}, "electron_density_of_states_mass_mₑ": 0.49, "effective_density_of_conduction_states_at_300_K_per_cm3": 8.7e+18, "conduction_bottom_at": "Γ", "distance_to_the_next_conduction_band_eV": 1.01, "hole_mass_mₑ": 2.7, "hole_masses_by_direction_mₑ": {"in the ab plane": 2.0, "along c": 9.1}, "hole_density_of_states_mass_mₑ": 6.5, "effective_density_of_valence_states_at_300_K_per_cm3": 4.2e+20, "valence_top_at": "zone-boundary point k = (0.5, 0, 0.5)", "distance_to_the_next_valence_band_eV": 0.07}, "structure": {"cell": {"a": 6.343, "c": 27.461}, "sites": [["K", "3a", 0, 0, 0], ["Ag", "3b", 0, 0, 0.5], ["B", "6c", 0, 0, 0.2528], ["Br", "6c", 0, 0, 0.326], ["Br", "18f", 0.0211, 0.313, 0.7713]], "relaxed_in": "r²SCAN+rVV10", "starting_structure": "a calculated one from the Alexandria database"}, "ground_state": {"method": "r²SCAN+rVV10", "program": "dft", "energy_above_hull_meV_per_atom": 14, "magnetic_order": "none"}, "run_times": {"this_property": ["r²SCAN+rVV10 single point with band energies, 5 runs (12 atoms, 32 k-points): from 8 s (bands at 35 k-points) to 17 s (bands at 271 k-points) on 16 vCPUs (Intel Xeon), summing to 62 s.", "r²SCAN+rVV10 single point with band energies (12 atoms, 32 k-points, bands at 3 k-points): 13 s on 4 vCPUs (Intel Xeon).", "BoltzTraP2, band interpolation and Boltzmann transport (12 atoms, 5 bands, 535 irreducible k-points): 20 s on 4 vCPUs (AMD EPYC).", "Together these used 19 vCPU-minutes."]}}